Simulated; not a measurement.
{"formula": "Sr2GaVO6", "space_group": "Fm-3m", "property": "elastic stiffness", "method": {"name": "r²SCAN, from the stresses under strains of about 1% with the atoms relaxed, at 0 K", "program": "dft", "known_error": "In our tests of r²SCAN on semiconductors and insulators without moments, the bulk modulus was typically 6% from the measured one (167 crystals), and the shear modulus 4%, mostly too high (57)."}, "notes": ["The constants are the independent ones, in Voigt's notation.", "The first three moduli are a polycrystal's, as Hill's means of Reuss's and Voigt's bounds, and they give the sound speeds and the Debye temperature. The hydrostatic bulk modulus is a single crystal's, in the limit of zero pressure. The minimum conductivity is Cahill's estimate of what vibrations alone would carry in the same solid fully disordered, at high temperature, and isn't the crystal's.", "An elastically stable crystal can still have unstable vibrations.", "The remaining notes are on the crystal's structure and ground state.", "The gap in r²SCAN is typically 20 to 30% too narrow, by our tests."], "structure": {"cell": {"a": 7.692}, "sites": [["Sr", "8c", 0.25, 0.25, 0.25], ["Ga", "4a", 0, 0, 0], ["V", "4b", 0.5, 0.5, 0.5], ["O", "24e", 0.2562, 0, 0]], "relaxed_in": "r²SCAN", "starting_structure": "a calculated one from the Open Quantum Materials Database"}, "values": {"bulk_modulus_GPa": 185, "shear_modulus_GPa": 109, "young_modulus_GPa": 273, "poisson_ratio": 0.25, "elastically_stable": true, "elastic_constants_GPa": {"C11": 303, "C12": 126, "C44": 125}, "density_g_per_cm3": 5.72, "hydrostatic_bulk_modulus_GPa": 185, "bulk_modulus_bounds_GPa": [185, 185], "shear_modulus_bounds_GPa": [108, 111], "universal_anisotropy_index": 0.14, "bulk_over_shear_modulus": 1.69, "young_moduli_along_x_y_z_GPa": [229, 229, 229], "linear_compressibilities_along_x_y_z_per_TPa": [1.8, 1.8, 1.8], "longitudinal_sound_speed_km_per_s": 7.6, "transverse_sound_speed_km_per_s": 4.37, "mean_sound_speed_km_per_s": 4.85, "debye_temperature_K": 642, "minimum_lattice_thermal_conductivity_W_per_m_K": 1.8}, "ground_state": {"method": "r²SCAN", "program": "dft", "energy_above_hull_meV_per_atom": 94, "magnetic_order": "none"}, "run_times": {"this_property": ["r²SCAN relaxation in a fixed cell for the elastic constants, 2 runs (10 atoms, 6×6×6 k-mesh): 20 s (3 steps) and 23 s (4 steps) on 4 vCPUs (Intel Xeon)."]}}